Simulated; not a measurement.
{"formula": "Sc4Mg5Hf", "space_group": "P4/mmm", "property": "plasma frequency and Fermi velocity", "method": {"name": "r²SCAN", "program": "The DFT code and BoltzTraP2 26.3.1", "known_error": "In our tests on 28 metals, its plasma frequencies missed the measured ones by 13% in the median and were mostly too high, most of all in the magnets Fe and FeSn, at 1.7 and 2.6 times the measured."}, "notes": ["BoltzTraP2 interpolated the bands from 1444 irreducible k-points. The sums over the Fermi surface are at 300 K, without spin–orbit coupling. The plasma frequency is Drude's, unscreened. All electrons are taken to have one mean free path λ, which isn't calculated. Correlations that make electrons heavier are left out.", "These are the figures of the magnetic order that is given, and can change much with that order."], "caution": "The crystal's structure or ground state is in some doubt; see the notes after the results.", "structure": {"cell": {"a": 3.54, "c": 18.166}, "sites": [["Sc", "2g", 0, 0, 0.1016], ["Sc", "2g", 0, 0, 0.3064], ["Mg", "1c", 0.5, 0.5, 0], ["Mg", "2h", 0.5, 0.5, 0.2039], ["Mg", "2h", 0.5, 0.5, 0.4046], ["Hf", "1b", 0, 0, 0.5]], "relaxed_in": "r²SCAN", "starting_structure": "a calculated one from the Alexandria database"}, "values": {"plasma_frequency_eV": 3.1, "rms_fermi_velocity_1e5_m_per_s": 2.99, "resistivity_times_mean_free_path_1e-16_ohm_m2": 17.4, "lowest_plasma_frequency_eV": 2.46, "highest_plasma_frequency_eV": 3.37, "resistivity_times_mean_free_path_along_best_axis_1e-16_ohm_m2": 14.9, "resistivity_times_mean_free_path_along_worst_axis_1e-16_ohm_m2": 25.9}, "ground_state": {"method": "r²SCAN", "program": "dft", "energy_above_hull_meV_per_atom": 47, "magnetic_order": "antiferromagnetic", "kind_of_order_is_decided_in_this_method": false}, "notes_on_the_results": {"notes": ["The plasma frequency is 3.37 eV in the ab plane and 2.46 along c, with a root mean square of 3.10. On their own k-mesh, these sums have 0.93 states per eV and atom at the Fermi level.", "The resistivity times λ is 14.9 × 10⁻¹⁶ Ω m² in the ab plane and 25.9 along c, with a harmonic mean of 17.4.", "The remaining notes are on the crystal's structure and ground state.", "The magnetic order is undecided, since the lowest states are too close to rank with confidence. DFT often gives a metal weak moments that the real one lacks, so this one's may not be real."]}, "run_times": {"this_property": ["r²SCAN single point with band energies, 10 runs (10 atoms, 392 k-points, spin-polarised): from 27 s (bands at 45 k-points) to 1.7 min (bands at 722 k-points) on 16 vCPUs (AMD EPYC), summing to 10 min.", "BoltzTraP2, band interpolation and Boltzmann transport, 5 runs (10 atoms): from 3 s (18 bands, 45 irreducible k-points) to 22 s (20 bands, 1,444 irreducible k-points) on 4 vCPUs (AMD EPYC), summing to 40 s.", "Together these used 2.8 vCPU-hours."]}}